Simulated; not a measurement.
{"formula": "LaInO3", "space_group": "Pnma", "property": "an insulator's quasiparticle gap, as photoemission measures it", "method": {"name": "G₀W₀, starting from the crystal as relaxed in r²SCAN", "program": "dft", "settings": {"start": "r²SCAN"}, "as_run": ["G₀W₀ from r²SCAN, by the DFT code, on the structure that r²SCAN relaxed in the DFT code, with the screening's full dependence on frequency and without spin–orbit coupling or phonons."], "by_quantity": ["band gap, least direct gap: G₀W₀ from r²SCAN"], "in_general": "One step of many-body perturbation theory corrects a starting functional's band edges for screened exchange and correlation. Excitons, phonons and spin–orbit coupling, which usually lower absorption edges, are left out. Started from r²SCAN it averaged 0.1 eV above 24 simple solids' measured gaps, and started from HSE06 0.3, scattering by 0.2. From r²SCAN, shallow filled d levels left gaps too narrow, by 1.4 eV in CuCl and 0.5 in ZnO, probably partly because our basis is incomplete. The DFT code calculates the quasiparticle levels. Our own scripts extrapolate them in plane waves and k-points, interpolate the corrections onto the crystal's denser bands, and for heavy atoms may estimate spin–orbit coupling from its effect in r²SCAN.", "caveats": ["r²SCAN puts the empty f levels of La among the d levels and mixes the two, which GW on fixed orbitals can't undo. Where those states form the conduction bottom, the gap can come out too wide. In our tests on eleven such crystals, a start from HSE06 gave from 0.7 eV less to 0.5 more than one from r²SCAN, and 0.2 less in the median, where in other wide gaps it gives 0.2 to 0.5 more."]}, "notes": ["G₀W₀ from r²SCAN, by the DFT code, on the structure that r²SCAN relaxed in the DFT code, with the screening's full dependence on frequency and without spin–orbit coupling or phonons."], "structure": {"cell": {"a": 5.95, "b": 8.251, "c": 5.735}, "sites": [["La", "4c", 0.0533, 0.25, 0.4845], ["In", "4a", 0, 0, 0], ["O", "4c", 0.4552, 0.25, 0.6129], ["O", "8d", 0.1983, 0.5597, 0.696]], "relaxed_in": "r²SCAN", "starting_structure": "a measured one from the Crystallography Open Database"}, "values": {"band_gap_by_G₀W₀_from_r²SCAN_in_eV": 4.7, "least_direct_gap_by_G₀W₀_from_r²SCAN_in_eV": 4.7, "excess_of_the_least_direct_gap_over_the_band_gap_by_G₀W₀_from_r²SCAN_in_eV": 0}, "notes_on_the_results": {"notes": ["Band gap by G₀W₀: 4.70 eV, direct, at Γ. Other k-points, in another valley or along a flat band, lie so near an edge in energy that whether the gap is direct is too close to tell. Taken at face value, the valence band is 0.04 eV lower at a point near k = (0, 0.33, 0) than at Γ. Here k is in the reciprocal axes of the conventional cell.", "In r²SCAN, G₀W₀'s two edge states lie 3.50 eV apart. With bare exact exchange in place of r²SCAN's exchange and correlation they would lie 11.9 eV apart, so screening takes back 7.2 eV. The quasiparticles' weights Z are 0.78 at the top and 0.83 at the bottom.", "Convergence: 27 k-points, with the screening and the empty bands cut off at 100 eV, give an unconverged 4.40 eV. Extrapolating the mesh, from 8 and 27 points, changes that by −0.01 eV. Extrapolating the basis, by runs with harder PAW files and cutoffs of up to 260 eV on a coarser mesh, and by a remainder that is fitted to higher cutoffs in small cells, changes it by +0.31 eV. The numerical error is about ±0.07 eV, mostly from the basis.", "r²SCAN puts the empty f levels of La among the d levels and mixes the two, which GW on fixed orbitals can't undo. Where those states form the conduction bottom, the gap can come out too wide. In our tests on eleven such crystals, a start from HSE06 gave from 0.7 eV less to 0.5 more than one from r²SCAN, and 0.2 less in the median, where in other wide gaps it gives 0.2 to 0.5 more. Spin–orbit coupling changes r²SCAN's gap by under 0.02 eV."], "on_the_method": {"caveats": ["The numerical error is about ±0.07 eV, mostly from the basis."], "uncertainty_of_the_calculation": {"band gap": "0.07 eV"}}}, "run_times": {"this_calculation": ["G₀W₀@r²SCAN quasiparticle energies with their ground state, 4 runs (20 atoms): from 19 s (2 k-points, 723 bands, 100 eV screening cutoff) to 50 s (2 k-points, 1,455 bands, 165 eV screening cutoff) on 4 vCPUs (AMD EPYC), summing to 2.5 min.", "G₀W₀@r²SCAN quasiparticle energies with their ground state, 2 runs (20 atoms): 30 s (3×3×3 k-mesh, 723 bands, 100 eV screening cutoff) and 66 s (2 k-points, 2,780 bands, 260 eV screening cutoff) on 16 vCPUs (AMD EPYC).", "r²SCAN single point with band energies (20 atoms, 36 k-points, bands at 8 k-points): 12 s on 4 vCPUs (AMD EPYC).", "r²SCAN+SOC single point with band energies (20 atoms, 36 k-points, with a search for the band edges over many further k-points): 24 s on 16 vCPUs (AMD EPYC).", "Together these used 43 vCPU-minutes."]}}